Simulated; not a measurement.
{"formula": "IrIn5", "space_group": "I4/mcm", "property": "relaxed structure and formation energy", "method": {"name": "r²SCAN", "program": "dft", "known_error": "On alloys and other crystals with few anions or none in our tests, it missed measured formation enthalpies by 0.05 eV per atom and volumes by 1.5% on average. Its competing phases and elements may have used any of our builds. Put on one zero, their energies agreed within 0.13 meV per atom in nine of ten, but about one magnetic run in fifty ended in another state."}, "notes": ["A learned potential took the relaxation's first steps, and DFT finished it. No distortion of lower symmetry was looked for, except any that an order of spins or orbitals brings, so the crystal may be unstable against one.", "The values with spin–orbit coupling rest on a further run, with no atom moved. All the others leave it out.", "The hull is built from a list of measured and predicted phases of these elements, in the same method. Most of those were relaxed by a learned potential and then loosely by DFT, which in a few left the potential's cell as it was.", "In our tests the cohesive energies of 22 transition metals missed by 0.4 eV per atom on average, and a compound carries its elements' errors in proportion.", "The states at the Fermi level are averaged over about 0.1 eV.", "A label such as In1 counts that element's sites, in the structure's order.", "The formation energy is relative to fcc Ir and tetragonal In."], "values": {"formation_energy_eV_per_atom": -0.182, "energy_above_hull_meV_per_atom": 12, "cohesive_energy_eV_per_atom": 3.37, "band_gap_eV": 0.0, "states_at_fermi_level_per_eV_per_atom": 0.39, "unenhanced_sommerfeld_coefficient_mJ_per_K2_per_mol_of_atoms": 0.92, "density_g_per_cm3": 9.37, "volume_Å3_per_atom": 22.64, "magnetic_order": "none", "formation_energy_with_spin_orbit_eV_per_atom": -0.177, "band_gap_with_spin_orbit_eV": 0.0, "states_at_fermi_level_with_spin_orbit_per_eV_per_atom": 0.38, "dimensions_of_bonding": 3, "is_polar": false, "nearest_neighbours_Å": {"Ir–In": 2.66}, "neighbours": {"Ir": "10 In (2 at 2.66 and 8 at 2.94 Å)", "In1": "2 Ir at 2.66 Å (180° apart) and 8 In at 3.12 Å", "In2": "2 Ir at 2.94 Å and 7 In at 2.99 to 3.14 Å"}, "lowest_mixture_of_other_formulas": [{"formula": "Ir2In9", "space_group": "P2_1/c", "share_of_atoms": 0.917, "formation_energy_eV_per_atom": -0.212, "structure_is_by_analogy": true}, {"formula": "In", "share_of_atoms": 0.083}], "energy_above_that_mixture_meV_per_atom": 12}, "structure": {"cell": {"a": 7.148, "c": 10.635}, "sites": [["Ir", "4a", 0, 0, 0.25], ["In", "4c", 0, 0, 0], ["In", "16l", 0.1528, 0.6528, 0.1442]], "relaxed_in": "r²SCAN", "before_relaxation": {"source": "a guess, made by putting other elements into a structure that a learned potential had relaxed, and scaling its cell", "space_group": "I4/mcm", "cell": {"a": 7.124, "c": 10.646}, "sites": [["Ir", "4a", 0, 0, 0.25], ["In", "4c", 0, 0, 0], ["In", "16l", 0.1457, 0.6457, 0.1436]]}}, "notes_on_the_results": {"notes": ["Another structure of this formula, one from Alexandria in space group Pmma, lies 6 meV per atom above the crystal.", "No lower state came from starting with parallel or opposed spins."]}, "run_times": {"relaxation_and_ground_state": ["The learned potential PET-MAD, first guess at the structure, which DFT may not use (12 atoms): 8 s on 4 vCPUs (AMD EPYC).", "r²SCAN single point, 7 runs (12 atoms): from 10 s (5×5×5 k-mesh, light settings) to 36 s (5×5×5 k-mesh, spin-polarised, light settings) on 4 vCPUs (Intel Xeon), summing to 2.6 min.", "r²SCAN single point, 4 runs (24 atoms, 64 k-points, spin-polarised, light settings): 8 to 20 s each on 16 vCPUs, summing to 54 s.", "r²SCAN relaxation, 2 runs (12 atoms): 10 s (144 k-points, 6 steps) and 14 s (7×7×7 k-mesh, 5 steps) on 16 vCPUs (Intel Xeon).", "r²SCAN single point with band energies (12 atoms, 200 k-points, bands at 94 k-points): 20 s on 16 vCPUs (Intel Xeon).", "r²SCAN single point with density of states (12 atoms, 75 k-points, 600-point k-mesh for the density of states): 64 s on 4 vCPUs (Intel Xeon).", "r²SCAN+SOC single point with density of states (12 atoms, 75 k-points, 600-point k-mesh for the density of states): 31 s on 16 vCPUs (Intel Xeon).", "Together these used 50 vCPU-minutes."]}}